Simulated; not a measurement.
{"formula": "ScPd2Cd", "space_group": "Fm-3m", "property": "relaxed structure and formation energy", "method": {"name": "r²SCAN", "program": "dft", "known_error": "On alloys and other crystals with few anions or none in our tests, it missed measured formation enthalpies by 0.05 eV per atom and volumes by 1.5% on average. Its competing phases and elements may have used any of our builds. Put on one zero, their energies agreed within 0.13 meV per atom in nine of ten, but about one magnetic run in fifty ended in another state."}, "notes": ["A learned potential took the relaxation's first steps, and DFT finished it. No distortion of lower symmetry was looked for, except any that an order of spins or orbitals brings, so the crystal may be unstable against one.", "The hull is built from a list of measured and predicted phases of these elements, in the same method. Most of those were relaxed by a learned potential and then loosely by DFT, which in a few left the potential's cell as it was.", "In our tests the cohesive energies of 22 transition metals missed by 0.4 eV per atom on average, and a compound carries its elements' errors in proportion.", "The states at the Fermi level are averaged over about 0.1 eV.", "The formation energy is relative to hcp Sc (ferromagnetic in r²SCAN, unlike the real metal; the moments lower that metal by about 40 meV per Sc atom), fcc Pd (ferromagnetic in r²SCAN, unlike the real metal; the moments lower that metal by about 10 meV per Pd atom) and hcp Cd.", "Our list of phases has no other structure of this formula, so none was compared.", "The relaxed crystal is itself among the listed phases, one from the Materials Project."], "values": {"formation_energy_eV_per_atom": -0.75, "energy_above_hull_meV_per_atom": 0, "cohesive_energy_eV_per_atom": 4.07, "band_gap_eV": 0.0, "states_at_fermi_level_per_eV_per_atom": 0.56, "unenhanced_sommerfeld_coefficient_mJ_per_K2_per_mol_of_atoms": 1.33, "density_g_per_cm3": 8.92, "volume_Å3_per_atom": 17.23, "magnetic_order": "none", "dimensions_of_bonding": 3, "is_polar": false, "nearest_neighbours_Å": {"Pd–Cd": 2.82, "Sc–Pd": 2.82}, "neighbours": {"Sc": "8 Pd at 2.82 Å and 6 Cd at 3.25 Å", "Pd": "4 Sc at 2.82 Å, 4 Cd at 2.82 Å and 6 Pd at 3.25 Å", "Cd": "8 Pd at 2.82 Å and 6 Sc at 3.25 Å"}, "lowest_mixture_of_other_formulas": [{"formula": "ScPd2Cd2", "space_group": "I4/mmm", "share_of_atoms": 0.417, "formation_energy_eV_per_atom": -0.604, "structure_is_by_analogy": true}, {"formula": "Sc2Pd5Cd", "space_group": "Pbam", "share_of_atoms": 0.333, "formation_energy_eV_per_atom": -0.849, "structure_is_from": "Alexandria"}, {"formula": "Sc2Pd3Cd", "space_group": "P-3m1", "share_of_atoms": 0.25, "formation_energy_eV_per_atom": -0.809, "structure_is_from": "Alexandria"}], "energy_above_that_mixture_meV_per_atom": -13}, "structure": {"cell": {"a": 6.509}, "sites": [["Sc", "4a", 0, 0, 0], ["Pd", "8c", 0.25, 0.25, 0.25], ["Cd", "4b", 0.5, 0.5, 0.5]], "relaxed_in": "r²SCAN", "before_relaxation": {"source": "a calculated one from the Open Quantum Materials Database", "space_group": "Fm-3m", "cell": {"a": 6.565}, "sites": [["Sc", "4a", 0, 0, 0], ["Pd", "8c", 0.25, 0.25, 0.25], ["Cd", "4b", 0.5, 0.5, 0.5]]}}, "notes_on_the_results": {"notes": ["No lower state came from starting with parallel or opposed spins."]}, "run_times": {"relaxation_and_ground_state": ["The learned potential PET-MAD, first guess at the structure, which DFT may not use (4 atoms): 9 s on 4 vCPUs (AMD EPYC).", "r²SCAN single point, 7 runs: from 3 s (4 atoms, 5×5×5 k-mesh, spin-polarised) to 9 s (8 atoms, 256 k-points, spin-polarised, light settings) on 4 vCPUs (AMD EPYC), summing to 32 s.", "r²SCAN relaxation, 2 runs (4 atoms): 4 s (8×8×8 k-mesh, 4 steps) and 10 s (15×15×15 k-mesh, 5 steps) on 4 vCPUs (AMD EPYC).", "r²SCAN single point with band energies (4 atoms, 9×9×9 k-mesh, bands at 108 k-points): 5 s on 4 vCPUs (AMD EPYC).", "Together these used 4.0 vCPU-minutes."]}}